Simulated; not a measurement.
{"formula": "TeO2", "space_group": "P4_12_12", "property": "the gap in a hybrid made for molecules, with unscreened exchange at long range", "method": {"name": "a long-range corrected hybrid, starting from the crystal as relaxed in r²SCAN", "program": "dft", "settings": {"hybrid": "CAM-B3LYP"}, "run_in": "CAM-B3LYP", "as_run": ["The DFT code calculated the crystal as relaxed in r²SCAN, with no atom moved, in CAM-B3LYP, which has 19% exact exchange at short range and 65% at long range, with parameters fitted to molecules."], "in_general": "CAM-B3LYP (Yanai et al., 2004) and LC-ωPBE (Vydrov and Scuseria, 2006) lack a crystal's screening. Spin–orbit coupling and zero-point motion are left out. Allowing for those, in our tests CAM-B3LYP's gaps were 1 to 3 eV too wide in semiconductors and main-group oxides, and LC-ωPBE's 4 to 5, reaching 5 and 7 with partly filled d shells. CAM-B3LYP was within about 1 eV in alkali halides and alkaline-earth fluorides. The DFT code gives the levels and the moments. Our own scripts find the band edges, taking levels between the k-mesh's points from a like hybrid of shorter range."}, "notes": ["The DFT code calculated the crystal as relaxed in r²SCAN, with no atom moved, in CAM-B3LYP, which has 19% exact exchange at short range and 65% at long range, with parameters fitted to molecules."], "values": {"band_gap_by_CAM-B3LYP_in_eV": 7.12}, "structure": {"cell": {"a": 4.845, "c": 7.7}, "sites": [["Te", "4a", 0.0299, 0.0299, 0], ["O", "8b", 0.1392, 0.2618, 0.1841]], "relaxed_in": "r²SCAN", "starting_structure": "a measured one from the Crystallography Open Database"}, "notes_on_the_results": {"notes": ["Band gap (CAM-B3LYP): 7.12 eV, indirect, from a point near k = (0.33, 0, 0) to a point near k = (0.25, 0.25, 0). The least direct gap is 7.17 eV, at a point near k = (0.24, 0.24, 0). r²SCAN's own gap is 3.43 eV, and its least direct gap is 3.50 eV. Here k is in the reciprocal axes of the conventional cell."]}, "run_times": {"this_calculation": ["CAM-B3LYP single point (12 atoms, 32 k-points): 18 s on 16 vCPUs (AMD EPYC).", "The DFT code, double-range-separated hybrid single point with band energies (12 atoms, 32 k-points, bands at 2 k-points): 32 s on 16 vCPUs (AMD EPYC).", "Together these used 13 vCPU-minutes."]}}